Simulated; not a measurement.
{"series": "H2O* + O* → 2 OH* on Ru(0001)", "what_changes": "the layer that covers the face", "about": "These values are gathered from the members' own records, and the series may have further members that aren't given here. A pair of members is compared in the methods that have both. The methods disagree on it if two put it in opposite orders, each by more than any stated margin, and it's otherwise too close to tell if one is within that margin. Signs are counted likewise. A percentage is null where the mean size is within the margin. Agreement between methods doesn't show that they're right.", "quantities": [{"quantity": "the top above the reactants, in eV", "methods_and_checks": ["Plane-wave PAW DFT. rev-vdW-DF2 made the structures and vibrations, from starts that learned potentials proposed, and r²SCAN+rVV10, optB88-vdW and RPBE are single points on those structures. optB88-vdW is close kin to rev-vdW-DF2, so their agreement shows little. RPBE has no dispersion, so it binds large fragments too weakly, to the slab and to each other. A star marks what is adsorbed. Energies are electronic, with no zero-point energy unless they say so. PET-MAD ran with D3 dispersion. A covered cell keeps its whole layer, and no barrier to getting through that is counted. Against 15 barriers of small molecules on Ru, Rh, Ir and NiAl, derived from measurements (three are those of functionals that match molecular beams, one of them RPBE), the mean absolute error was 0.41 eV (46% of the mean size) in rev-vdW-DF2, 0.50 (55%) in r²SCAN+rVV10, 0.35 (39%) in optB88-vdW and 0.16 (18%) in RPBE. On average rev-vdW-DF2 put the 7 from the gas 0.56 eV (77%) too low, the 5 splittings on the surface 0.29 eV (31%) too low and the 3 recombinations 0.28 eV (22%) too high. In rev-vdW-DF2, 29 differences between them of over 0.2 eV (0.87 on average) were 58% off, and 86% had the right sign. So rev-vdW-DF2 missed our pass mark (0.2 eV and 25%, with differences under 50% off and 85% right in sign). RPBE met it. Trends between faces are barely tested. No measured case had a halogen, a precursor or a large ligand, or was on Mo or a silicide. That check is of clean faces. Among spectators only two values were checked, water's binding among O on Ru and CO's barrier to burning among O on Rh (with 0.44 of a layer, against the measured 0.5), and the mean absolute error was 0.18 eV (20% of the mean size) in rev-vdW-DF2, 0.33 (37%) in r²SCAN+rVV10, 0.18 (21%) in optB88-vdW and 0.27 (30%) in RPBE. These are too few for a pass."], "members": [{"member": "none", "rev-vdW-DF2": 0.53, "r²SCAN+rVV10": 0.61, "optB88-vdW": 0.54, "RPBE": 0.57}, {"member": "CO*, 10 in the cell, or 9.8 a nm²", "rev-vdW-DF2": 0.64, "r²SCAN+rVV10": 0.68, "optB88-vdW": 0.68, "RPBE": 0.67}, {"member": "O*, 12 in the cell, or 11.8 a nm²", "note": "Its own record lists doubts. ", "rev-vdW-DF2": 0.85, "optB88-vdW": 0.96}]}]}